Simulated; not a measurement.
{"formula": "La4Te3S", "space_group": "R-3m", "property": "electric field gradients and quadrupole couplings", "method": {"name": "r²SCAN+rVV10", "program": "dft", "known_error": "In our tests on 74 crystals, 83 quadrupole couplings of various elements lay typically 10% from the measured ones, and within 25% four times in five, though small ones can be far off."}, "notes": ["The gradients are for atoms at rest. Vzz is the tensor's principal value of largest size. A coupling is the size of eQVzz/h, for the isotope's tabulated quadrupole moment Q (Stone, IAEA, INDC(NDS)-0833, 2021). A site's number counts its element's sites in the structure's order.", "Spin–orbit coupling is left out, which can move the gradients at and beside Te. In our tests it moved some heavy elements' by next to nothing, and Bi's in Bi₂Se₃ by over half."], "caution": "Some of these results are doubtful; see the notes after them.", "values": {"sites": {"La1": {"Vzz_1e21_V_per_m2": 2.28, "asymmetry": 0.0, "Vzz_axis": "along c", "isotope": "139La", "quadrupole_coupling_size_MHz": 11.3, "highest_NQR_line_MHz": 2.43}, "La2": {"Vzz_1e21_V_per_m2": -1.18, "asymmetry": 0.0, "Vzz_axis": "along c", "isotope": "139La", "quadrupole_coupling_size_MHz": 5.86, "highest_NQR_line_MHz": 1.26}, "Te1": {"Vzz_1e21_V_per_m2": 3.03, "asymmetry": 0.0}, "Te2": {"Vzz_1e21_V_per_m2": 1.49, "asymmetry": 0.0}, "S": {"Vzz_1e21_V_per_m2": -0.57, "asymmetry": 0.0, "isotope": "33S", "quadrupole_coupling_size_MHz": 0.955, "highest_NQR_line_MHz": 0.478}}}, "structure": {"cell": {"a": 4.423, "c": 44.586}, "sites": [["La", "6c", 0, 0, 0.133], ["La", "6c", 0, 0, 0.376], ["Te", "3a", 0, 0, 0], ["Te", "6c", 0, 0, 0.2458], ["S", "3b", 0, 0, 0.5]], "relaxed_in": "r²SCAN+rVV10", "starting_structure": "a calculated one from the Alexandria database"}, "ground_state": {"method": "r²SCAN+rVV10", "program": "dft", "energy_above_hull_meV_per_atom": 16, "magnetic_order": "none"}, "notes_on_the_results": {"notes": ["At Te1, Te2 and S, a coarser mesh of k-points may change the gradient by up to a quarter, or by 0.04 × 10²¹ V/m² where it is small."]}, "run_times": {"this_property": ["r²SCAN+rVV10 single point with electric field gradients, 2 runs (8 atoms): 18 s (968 k-points) and 23 s (2,000 k-points) on 16 vCPUs (AMD EPYC)."]}}